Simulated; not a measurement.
{"formula": "Y3Mg3CuAgAu", "space_group": "P-6", "property": "optical response and colour of a metal", "method": {"name": "r²SCAN", "program": "dft", "known_error": "In our tests on 21 metals, its reflectance near 633 nm missed the measured one by 4 percentage points in the median, but by 19 to 28 in copper, TiN and AuAl₂, and in an earlier test by 38 in VN."}, "notes": ["The spectrum is that of independent particles, without local fields or spin–orbit coupling. The free electrons' damping isn't calculated, but taken as 0.1 eV. The transitions between bands are smeared by 0.1 eV, and their lifetimes, which would smooth peaks and dips, are left out.", "A reflectance is a flat surface's at normal incidence, and the colour is that of its mirror reflection in daylight. They and ε are means over polarisations. The film is free-standing and has that mean ε, and the sunlight is AM1.5G. The sphere is far smaller than the wavelength, and a value for a range is a mean over photon energy.", "The lowest plasmon is taken as the first energy at which ε₁ rises through zero with an ε₂ under 2, or under 5 if that zero is sharp. The strongest peak of energy loss can lie far higher. Over 8 eV ε₁ often grazes zero, so the plasmon can be many eV wide, and another zero could have counted. Its energy hasn't been tested against measurement."], "values": {"unscreened_plasma_energy_of_free_electrons_eV": 3.88, "least_unscreened_plasma_energy_over_polarisations_eV": 3.28, "polarisation_of_plasmon_and_onset": "along c", "lowest_plasmon_eV": 11.77, "interband_onset_eV": null, "reflectance_percent": {"450 nm": 54, "550 nm": 67, "633 nm": 66, "650 nm": 67}, "permittivity_at_633_nm": {"ε1": -11, "ε2": 17}, "interband_ε2": {"0.5 eV": 99, "0.75 eV": 51, "1 eV": 28, "1.25 eV": 23, "1.5 eV": 22, "2 eV": 16, "3 eV": 7.2, "5 eV": 5.5}, "plasmonic_quality_−ε1/ε2_at_633_nm": 0.64, "colour_CIELAB": {"L*": 85, "a*": -2, "b*": 9, "C*": 9}, "sunlight_absorbed_by_an_opaque_piece_percent": 34, "daylight_through_a_10_nm_film_percent": 31, "width_of_hyperbolic_range_eV": 0.0, "absorption_of_a_small_sphere_in_water_um2_per_um3": {"400 to 700 nm": 25, "700 to 1350 nm": 5.3}, "mean_interband_ε2_from_800_to_2500_nm": 39}, "structure": {"cell": {"a": 7.587, "c": 4.063}, "sites": [["Y", "3j", 0.4126, 0.007, 0], ["Mg", "3k", 0.2383, 0.2378, 0.5], ["Cu", "1a", 0, 0, 0], ["Ag", "1d", "1/3", "2/3", 0.5], ["Au", "1f", "2/3", "1/3", 0.5]], "relaxed_in": "r²SCAN", "starting_structure": "a calculated one from the Open Quantum Materials Database"}, "ground_state": {"method": "r²SCAN", "program": "dft", "energy_above_hull_meV_per_atom": 0, "magnetic_order": "none"}, "notes_on_the_results": {"notes": ["The free electrons' plasma energy is 3.88 eV (3.3 across c and 4.9 along c). The plasmon is given for light polarised along c, where the crystal conducts best. That polarisation's ε₁ first rises through zero at 4.14 eV, but with an ε₂ of 4.5 that is too damped to count as a plasmon. With such a loss a zero counts only if its width is under a fifth of its energy, and this one's width is 2.52 eV. The lowest zero that is sharp, or has little loss, is the plasmon at 11.77 eV.", "Up to 8 eV, the mean ε₂ of the transitions between bands has a local peak of 6.3 at 4.8 eV. For light polarised along c, the ε₂ of the transitions between bands is already over 1 at 0.3 eV, the lowest energy that is looked at, so no onset is given. A clear window, in which it stays under 1 just above the plasmon, is looked for only where the plasmon lies under 5 eV.", "Between 0.5 and 5 eV, a small sphere of it in water absorbs with its most prominent peak at 3.71 eV, where its cross-section for each volume is 98 μm² per μm³ and ε is −2.7 + 3.6i for the polarisation that absorbs most. The sphere's plasmon needs ε₁ near −3.5 and a small ε₂.", "From 4.41 eV to 4.54 eV, ε₁ is negative for one polarisation and positive for another, and that is the widest of several such stretches. But to count as hyperbolic it has to be larger in size than ε₂ in both, and no such range is 0.05 eV wide. Within that stretch it comes nearest at 4.48 eV, where ε is −0.10 + 4.6i across c and 0.47 + 5.1i along c."]}, "run_times": {"this_property": ["r²SCAN single point with independent-particle optics (9 atoms, 396 k-points, 136 bands, k·p interpolation between the k-points): 1.7 min on 4 vCPUs (AMD EPYC)."]}}